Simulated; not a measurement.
{"formula": "YNbRh2Bi2", "space_group": "Pmn2_1", "property": "spin–orbit splittings at the band edges", "method": {"name": "r²SCAN with spin–orbit coupling", "program": "dft", "known_error": "In our tests on 11 semiconductors with no atom heavier than tellurium, r²SCAN's split-off energies were typically 5% under the measured ones (in Carrier and Wei, arXiv:cond-mat/0403409), while its gaps are usually too narrow, and its spin splittings have had only one test against measurement (Sakano et al., arXiv:1205.3005)."}, "notes": ["The bands, and so the gap, were made self-consistent with spin–orbit coupling, with no atom moved.", "Coordinates of k are in the reciprocal axes of the conventional cell."], "caution": "Some of these results are doubtful; see the notes after them.", "structure": {"cell": {"a": 4.57, "b": 9.1, "c": 6.447}, "sites": [["Y", "2a", 0, 0.1251, 0], ["Nb", "2a", 0, 0.6208, 0.0246], ["Rh", "2a", 0, 0.3917, 0.2824], ["Rh", "2a", 0, 0.8485, 0.237], ["Bi", "2a", 0, 0.1264, 0.4957], ["Bi", "2a", 0, 0.6258, 0.535]], "relaxed_in": "r²SCAN", "starting_structure": "a calculated one from the Open Quantum Materials Database"}, "values": {"r²SCAN_gap_without_the_coupling_eV": 0.71, "r²SCAN_gap_with_the_coupling_eV": 0.64, "valence_top_at": "near k = (0.01, 0, 0)", "conduction_bottom_at": "near k = (0.44, 0, 0)", "valence_spin_splitting_meV": 14, "valence_spin_splitting_coefficient_α_eV_Å": 0.49, "conduction_spin_splitting_meV": 67, "conduction_spin_splitting_coefficient_α_eV_Å": 0.69}, "ground_state": {"method": "r²SCAN", "program": "dft", "energy_above_hull_meV_per_atom": 0, "magnetic_order": "none"}, "notes_on_the_results": {"notes": ["In so narrow a gap the coupling may have inverted the bands, which this calculation doesn't check.", "Without the coupling, the valence edge at Γ has three levels within 197 meV. With it, the second pair of levels there lies 167 meV lower than the first, and the third 378 meV lower. The closest fit to one threefold level has a split-off energy of 258 meV. That doesn't count as a value, since without the coupling another level lies only 271 meV beyond them, and may be among those pairs.", "Without the coupling, the conduction edge isn't a threefold level that lies clear of the other bands, so it gets no split-off energy.", "Spins at the valence edge: the band's two branches lie 14 meV apart. The edge lies 0.014 Å⁻¹ from Γ, where time reversal makes them meet, and 4.3 meV higher than the band there. Near Γ they part by 2αk, with a linear coefficient α of 0.49 eV Å along [1 0 0], 0.10 along [0 1 0], and next to nothing at right angles to both. The spins keep mostly to one axis, along [0 1 0]. Their component along it makes up 97% of their squared length, with each direction of k weighted by its splitting squared. Rashba's pattern makes up 34% of the spins' squared length, with the same weights.", "Spins at the conduction edge: the band's two branches lie 67 meV apart. The edge lies 0.086 Å⁻¹ from the zone-boundary point k = (0.5, 0, 0), where time reversal makes them meet, and 25 meV lower than the band there. Near that point they part by 2αk, with a linear coefficient α of 0.69 eV Å along [1 0 0] and next to nothing across it. The spins keep mostly to one axis, along [0 1 0]. Their component along it makes up 100% of their squared length, with each direction of k weighted by its splitting squared. Rashba's pattern makes up 50% of the spins' squared length, with the same weights.", "The remaining notes are on the crystal's structure and ground state.", "Spin–orbit coupling narrows the gap in r²SCAN little, if at all. In our tests on such compounds of Pb, Bi or Po, that gap was typically 20 to 30% narrower than HSE06's, which may itself be too wide."]}, "run_times": {"this_property": ["r²SCAN+SOC single point with band energies (12 atoms, 60 k-points, with a search for the band edges over many further k-points): 2.2 min on 16 vCPUs (AMD EPYC)."]}}